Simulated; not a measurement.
{"formula": "FrCuO", "space_group": "Cmcm", "property": "electric field gradients and quadrupole couplings", "method": {"name": "r²SCAN+rVV10", "program": "dft", "known_error": "In our tests on 74 crystals, 83 quadrupole couplings of various elements lay typically 10% from the measured ones, and within 25% four times in five, though small ones can be far off."}, "notes": ["The gradients are for atoms at rest. Vzz is the tensor's principal value of largest size. A coupling is the size of eQVzz/h, for the isotope's tabulated quadrupole moment Q (Stone, IAEA, INDC(NDS)-0833, 2021).", "We haven't compared a gradient at Fr with measurement, so the known error doesn't cover it.", "The values leave out spin–orbit coupling.", "The remaining notes are on the crystal's structure and ground state.", "Nearly all the compounds of Fr from which the hull is built are copies of like elements' compounds, so a missing competing phase is likelier than usual.", "r²SCAN+rVV10 puts Cu's and Ag's filled d levels too high, so such a compound's gap is typically 0.8 to 1.5 eV too narrow, and can close."], "structure": {"cell": {"a": 6.145, "b": 10.33, "c": 4.941}, "sites": [["Fr", "4c", 0, 0.3207, 0.25], ["Cu", "4a", 0, 0, 0], ["O", "4c", 0, 0.8715, 0.25]], "relaxed_in": "r²SCAN+rVV10", "starting_structure": "a guess, made by putting other elements into another crystal's structure, with its cell estimated from like compounds, by learned potentials and a fit to DFT's volumes"}, "values": {"sites": {"Fr": {"Vzz_1e21_V_per_m2": -26.3, "asymmetry": 0.02}, "Cu": {"Vzz_1e21_V_per_m2": -9.23, "asymmetry": 0.09, "Vzz_axis": "towards a neighbouring O", "isotope": "63Cu", "quadrupole_coupling_size_MHz": 49.1, "highest_NQR_line_MHz": 24.6}, "O": {"Vzz_1e21_V_per_m2": -6.29, "asymmetry": 0.26, "isotope": "17O", "quadrupole_coupling_size_MHz": 3.89, "highest_NQR_line_MHz": 1.15}}}, "ground_state": {"method": "r²SCAN+rVV10", "program": "dft", "energy_above_hull_meV_per_atom": 0, "magnetic_order": "none"}, "notes_on_the_results": {"notes": ["Among the atoms of Cu, Vzz lies along 2 different directions.", "By Löwdin's projections, Cu's d orbitals hold 9.62 electrons, and dxy + dx²−y² − (dxz + dyz)/2 − dz² is +0.34, with z along the axis of Vzz. These counts move charge from anions to cations, so they compare only between sites with like neighbours, and to about 0.03 electron. A positive imbalance makes Vzz more positive, but uneven p orbitals, which aren't counted, often outweigh it."]}, "run_times": {"this_property": ["r²SCAN+rVV10 single point with electric field gradients (6 atoms, 252 k-points): 33 s on 4 vCPUs (Intel Xeon).", "r²SCAN+rVV10 single point (6 atoms, 252 k-points): 36 s on 4 vCPUs (AMD EPYC).", "Together these used 4.6 vCPU-minutes."]}}